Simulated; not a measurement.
{"formula": "KCr5Te6Se2", "space_group": "C2/m", "property": "relaxed structure and formation energy", "method": {"name": "r²SCAN+rVV10", "program": "dft"}, "notes": ["A learned potential took the relaxation's first steps, and DFT finished it. No distortion of lower symmetry was looked for, except any that an order of spins or orbitals brings, so the crystal may be unstable against one.", "The values with spin–orbit coupling rest on a further run, with no atom moved and the spins started along c. All the others leave it out.", "The hull is built from a list of measured and predicted phases of these elements, in the same method. Most of those were relaxed by a learned potential and then loosely by DFT, which in a few left the potential's cell as it was.", "In our tests the cohesive energies of 22 transition metals missed by 0.4 eV per atom on average, and a compound carries its elements' errors in proportion.", "The states at the Fermi level are averaged over about 0.1 eV.", "A label such as Cr1 counts that element's sites, in the structure's order.", "Without a U, r²SCAN+rVV10 can turn an insulating sulfide or selenide with moments into a metal, as r²SCAN did GaV₄S₈ in our tests, though most such metals had no gap in HSE06 either.", "r²SCAN+rVV10 can give a metal moments that are too large, or that the real one lacks, and can choose the wrong order.", "r²SCAN's large moments on Cr made several metals' volumes over 5% too large in our tests."], "values": {"formation_energy_eV_per_atom": -0.638, "energy_above_hull_meV_per_atom": 30, "cohesive_energy_eV_per_atom": 3.5, "band_gap_eV": 0.0, "states_at_fermi_level_per_eV_per_atom": 0.22, "unenhanced_sommerfeld_coefficient_mJ_per_K2_per_mol_of_atoms": 0.51, "density_g_per_cm3": 5.67, "volume_Å3_per_atom": 25.56, "magnetic_order": "ferromagnetic", "kind_of_order_is_decided_in_this_method": true, "net_moment_μB_per_formula_unit": 15.01, "formation_energy_with_spin_orbit_eV_per_atom": -0.634, "band_gap_with_spin_orbit_eV": 0.0, "states_at_fermi_level_with_spin_orbit_per_eV_per_atom": 0.21, "dimensions_of_bonding": 3, "is_polar": false, "nearest_neighbours_Å": {"Cr–Se": 2.52, "Cr–Te": 2.7, "K–Te": 3.67}, "neighbours": {"K": "6 Te (2 at 3.67 and 4 at 3.83 Å), 2 K at 3.89 Å and 4 Se at 3.90 Å", "Cr1": "2 Se at 2.53 Å and 4 Te at 2.72 Å [CrSe₂Te₄ octahedron]", "Cr2": "2 Se at 2.52 Å and 4 Te (2 at 2.74 and 2 at 2.85 Å) [CrSe₂Te₄ octahedron, angles 82 to 101°]", "Cr3": "6 Te at 2.70 to 2.77 Å [CrTe₆ octahedron]", "Te1": "4 Cr (2 at 2.72, 1 at 2.74 and 1 at 2.75 Å) and 1 K at 3.67 Å", "Te2": "5 Cr (1 at 2.74, 2 at 2.77 and 2 at 2.85 Å)", "Te3": "3 Cr (1 at 2.70 and 2 at 2.71 Å) and 2 K at 3.83 Å", "Se": "3 Cr (2 at 2.52 and 1 at 2.53 Å) and 2 K at 3.90 Å"}, "shortest_distances_of_other_pairs_Å": {"Cr–Cr": 3.27}, "lowest_mixture_of_other_formulas": [{"formula": "KCr5Te8", "space_group": "C2/m", "share_of_atoms": 0.75, "formation_energy_eV_per_atom": -0.561, "structure_is_from": "the Materials Project"}, {"formula": "KCr5Se8", "space_group": "C2/m", "share_of_atoms": 0.25, "formation_energy_eV_per_atom": -0.95, "structure_is_from": "the Materials Project"}], "energy_above_that_mixture_meV_per_atom": 20}, "structure": {"cell": {"a": 19.814, "b": 3.887, "c": 9.534, "beta": 102.9}, "sites": [["K", "2a", 0, 0, 0], ["Cr", "2d", 0, 0.5, 0.5], ["Cr", "4i", 0.1539, 0, 0.4827], ["Cr", "4i", 0.2036, 0, 0.8339], ["Te", "4i", 0.0695, 0, 0.6742], ["Te", "4i", 0.2608, 0, 0.3432], ["Te", "4i", 0.3334, 0, -0.0002], ["Se", "4i", 0.411, 0, 0.6533]], "relaxed_in": "r²SCAN+rVV10", "before_relaxation": {"source": "a calculated one, made by putting other elements into a structure from the Materials Project or the Crystallography Open Database and relaxing it with the learned potential PET-OMat", "space_group": "C2/m", "cell": {"a": 20.069, "b": 3.915, "c": 9.539, "beta": 103.26}, "sites": [["K", "2a", 0, 0, 0], ["Cr", "2d", 0, 0.5, 0.5], ["Cr", "4i", 0.1532, 0, 0.4814], ["Cr", "4i", 0.203, 0, 0.8303], ["Te", "4i", 0.0695, 0, 0.671], ["Te", "4i", 0.2615, 0, 0.3455], ["Te", "4i", 0.3306, 0, 0.0014], ["Se", "4i", 0.4116, 0, 0.6525]]}}, "notes_on_the_results": {"notes": ["Through its 4 Te and 2 Se, Cr1 shares edges with 6 Cr, and corners with 4 Cr (Cr–Te–Cr 129°). Through its 4 Te and 2 Se, Cr2 shares a face with 1 Cr, edges with 6 Cr, and corners with 4 Cr (Cr–Te–Cr 129°). Through its 6 Te, Cr3 shares a face with 1 Cr, edges with 4 Cr, and corners with 6 Cr (Cr–Te–Cr 129°). That count leaves out K.", "The formation energy is relative to bcc K, antiferromagnetic bcc Cr, trigonal Te and trigonal Se.", "The crystal lies 30 meV per atom above another structure of this formula, one from our own calculations in space group C2/m too but with its atoms arranged differently. That structure has a formation energy of −0.668 eV per atom and 25.5 Å³ per atom, and is listed with 14 atoms in its primitive cell. On its own mesh of k-points, that structure's gap is 0.1 eV in r²SCAN+rVV10 (a full calculation may find another magnetic order, and a gap that differs by about 1 eV)."], "on_the_method": {"known_error": "On compounds with a large volume per atom in our tests, it missed measured formation enthalpies by 0.06 eV per atom and volumes by 1.7% on average. Its competing phases and elements may have used any of our builds. Put on one zero, their energies agreed within 0.13 meV per atom in nine of ten, but about one magnetic run in fifty ended in another state."}}, "run_times": {"relaxation_and_ground_state": ["The learned potential PET-OMat, first guess at the structure, which DFT may not use (14 atoms): 6 s on 4 vCPUs (AMD EPYC).", "r²SCAN+rVV10 single point (14 atoms, 24 k-points, spin-polarised): 27 s on 4 vCPUs (Intel Xeon).", "r²SCAN+rVV10 single point, 34 runs (spin-polarised): from 8 s (28 atoms, 60 k-points, light settings) to 99 s (56 atoms, 48 k-points, light settings) on 16 vCPUs, summing to 17 min.", "r²SCAN+rVV10 relaxation, 3 runs (spin-polarised, 5 steps): from 16 s to 51 s (both of those: 14 atoms, 120 k-points) on 16 vCPUs, summing to 1.9 min.", "r²SCAN+rVV10 single point with band energies, 3 runs (14 atoms, 320 k-points, spin-polarised): from 23 s (bands at 11 k-points) to 96 s (bands at 32 k-points) on 16 vCPUs, summing to 3.3 min.", "r²SCAN+rVV10 single point with density of states (14 atoms, 60 k-points, 480-point k-mesh for the density of states, spin-polarised): 54 s on 16 vCPUs (Intel Xeon).", "r²SCAN+rVV10+SOC single point with density of states (14 atoms, 60 k-points, 480-point k-mesh for the density of states): 2.2 min on 16 vCPUs (Intel Xeon).", "Together these used 6.7 vCPU-hours."]}}